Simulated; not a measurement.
{"formula": "Ni5Ag3", "space_group": "Cmmm", "property": "magnetic moments under pressure", "method": {"name": "r²SCAN, from cells of slightly less and more volume with the shape and atoms relaxed, at 0 K", "program": "dft", "known_error": "In our tests of r²SCAN on three strongly magnetic metals, the net moment's fall with pressure was within 12% of the measured one in two of them, but three times too small in YFe₂, and in 29 crystals whose d ln m/d ln V was 1 or more, another meta-GGA found no magnetic order in half, and typically differed by a factor of two in the rest."}, "notes": ["The remaining notes are on the crystal's structure and ground state.", "r²SCAN can give a metal moments that are too large, or that the real one lacks, and can choose the wrong order."], "values": {"log_moment_slope_with_log_volume": 1.11, "hydrostatic_bulk_modulus_GPa": 160}, "structure": {"cell": {"a": 7.454, "b": 7.579, "c": 3.68}, "sites": [["Ni", "2a", 0, 0, 0], ["Ni", "4e", 0.25, 0.25, 0], ["Ni", "4h", 0.2392, 0, 0.5], ["Ag", "2b", 0.5, 0, 0], ["Ag", "4j", 0, 0.2435, 0.5]], "relaxed_in": "r²SCAN", "starting_structure": "a guess, made by putting other elements into a known structure and scaling its cell"}, "ground_state": {"method": "r²SCAN", "program": "dft", "energy_above_hull_meV_per_atom": 317, "magnetic_order": "ferromagnetic"}, "notes_on_the_results": {"notes": ["With 2% less and more volume (steps of 0.02 in ln V), and the shape and atoms relaxed, in the same magnetic order, the pressure changes by +3.36 and −3.03 GPa, which is a bulk modulus of 160 GPa. Each 1% of volume changes a by 0.38%, b by 0.35% and c by 0.27%.", "The integral of the spin density's size, which is 0.44 μB per atom, changes by −2.22% when squeezed and by +2.20% when stretched, so d ln m/d ln V is 1.11. The net moment changes by −0.054 and +0.054 μB per formula unit."]}, "run_times": {"this_property": ["r²SCAN relaxation in a fixed cell, 8 runs (8 atoms, 900 k-points, spin-polarised): from 27 s (2 steps) to 69 s (4 steps) on 16 vCPUs (Intel Xeon), summing to 6.5 min."]}}